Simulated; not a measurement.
{"formula": "CsBiS2", "space_group": "R-3m", "property": "spin–orbit splittings at the band edges", "method": {"name": "r²SCAN with spin–orbit coupling", "program": "dft", "known_error": "In our tests on 11 semiconductors with no atom heavier than tellurium, r²SCAN's split-off energies were typically 5% under the measured ones (in Carrier and Wei, arXiv:cond-mat/0403409), while its gaps are usually too narrow, and its spin splittings have had only one test against measurement (Sakano et al., arXiv:1205.3005)."}, "notes": ["The bands, and so the gap, were made self-consistent with spin–orbit coupling, with no atom moved.", "The crystal has an inversion, which with time reversal keeps every level twofold, so no band's spins are split.", "Coordinates of k are in the reciprocal axes of the conventional cell.", "The remaining notes are on the crystal's structure and ground state.", "Without spin–orbit coupling, the gap in r²SCAN+rVV10 of a compound of Pb, Bi or Po can be far wider than the real one, as it is in PbTe and Bi₂Te₃.", "With spin–orbit coupling a gap in r²SCAN+rVV10 is usually too narrow, so it needn't be nearer the real one than the gap without."], "values": {"r²SCAN_gap_without_the_coupling_eV": 1.63, "r²SCAN_gap_with_the_coupling_eV": 1.11, "valence_top_at": "near k = (0.25, 0.25, 1.5)", "conduction_bottom_at": "zone-boundary point k = (0, 0, 1.5)", "valence_spin_splitting_meV": 0, "valence_spin_splitting_coefficient_α_eV_Å": 0, "conduction_spin_splitting_meV": 0, "conduction_spin_splitting_coefficient_α_eV_Å": 0}, "measured": ["Measured on CsBiS2 (β, CsSbS2 type, P21/c): band gap 1.43 eV."], "structure": {"cell": {"a": 4.153, "c": 24.18}, "sites": [["Cs", "3a", 0, 0, 0], ["Bi", "3b", 0, 0, 0.5], ["S", "6c", 0, 0, 0.2307]], "relaxed_in": "r²SCAN+rVV10", "starting_structure": "a calculated one from the Alexandria database"}, "ground_state": {"method": "r²SCAN+rVV10", "program": "dft", "energy_above_hull_meV_per_atom": 0, "magnetic_order": "none"}, "notes_on_the_results": {"notes": ["Without the coupling, neither edge is a threefold level that lies clear of the other bands, so no split-off energy is given.", "The remaining notes are on the crystal's structure and ground state.", "An estimate puts this formula's other structure higher. It rests on a stored DFT result in the DFT code's r²SCAN, shifted by a fit to the scale of the DFT code's r²SCAN+rVV10. Only the shift depends on a structure that a learned potential relaxed."]}, "run_times": {"this_property": ["r²SCAN single point, 2 runs (4 atoms): 5 s (100 k-points) and 7 s (392 k-points) on 4 vCPUs (Intel Xeon).", "r²SCAN single point with band energies, 3 runs (4 atoms, 100 k-points): from 6 s (bands at 44 k-points) to 7 s (bands at 31 k-points) on 4 vCPUs (Intel Xeon), summing to 20 s.", "r²SCAN+SOC single point with band energies (4 atoms, 100 k-points, with a search for the band edges over many further k-points): 4 s on 16 vCPUs (Intel Xeon).", "Together these used 3.2 vCPU-minutes."]}}